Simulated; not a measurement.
{"formula": "SrMgCuGe2", "space_group": "I-4m2", "property": "Bader charges", "method": {"name": "r²SCAN, with Bader's analysis of the density", "program": "our DFT code", "known_error": "In our tests on over 100 crystals, our DFT code's and VASP's mean charges of an element differed by 0.01 e in the median, and by about 0.3 e at most, in perchlorates, where our DFT code's match a calculation with all the electrons."}, "notes": ["A Bader charge is not an oxidation state: in a salt it's usually smaller, and in an alloy it also counts how the atoms share the space.", "Our own script averages the atoms' charges, and gives any maximum of the density on a bond between two like atoms of a non-metal or metalloid to those atoms.", "Electrons between the atoms, as in an electride, count as an atom's unless the density has a maximum there."], "structure": {"cell": {"a": 4.323, "c": 11.019}, "sites": [["Sr", "2a", 0, 0, 0], ["Mg", "2c", 0, 0.5, 0.25], ["Cu", "2d", 0, 0.5, 0.75], ["Ge", "4e", 0, 0, 0.3854]], "relaxed_in": "r²SCAN", "starting_structure": "a calculated one from the Open Quantum Materials Database"}, "values": {"mean_charges_e": {"Sr": 1.37, "Mg": 1.54, "Cu": -0.29, "Ge": -1.31}, "mean_basin_volumes_Å3": {"Sr": 18.9, "Mg": 6.5, "Cu": 18.9, "Ge": 29.3}}, "ground_state": {"method": "r²SCAN", "program": "our DFT code", "energy_above_hull_meV_per_atom": 34, "magnetic_order": "none"}, "run_times": {"this_property": ["Our DFT code, r²SCAN single point with Bader charges (5 atoms, 864 k-points): 17 s on 4 vCPUs (AMD EPYC)."]}}